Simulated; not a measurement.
{"material": "amorphous Ga₃₉Sn₃₉Zn₂₂ oxide", "nominal_atomic_percent": {"Ga": 15.09, "O": 61.32, "Sn": 15.09, "Zn": 8.51}, "how_its_cells_were_made": "The learned potential PET-MAD-S 1.6 cooled 6 melts of about 100 atoms (starting temperature 3300 to 3500 K) at 73 to 78 K/ps, with its pressure corrected to DFT's, to 45% of their starting temperature, and then to 300 K in a few ps. VASP, in r²SCAN+rVV10 without spin, then relaxed each glass's atoms and volume at 0 K. Springs kept the hot anions from pairing. So fast a quench leaves more disorder than a real glass has, and the composition may really crystallise or unmix.", "cell": "Number 2 of 6. One cell's values scatter about the glass's.", "atoms_in_the_cell": {"Ga": 14, "O": 59, "Sn": 15, "Zn": 8}, "structure": {"method": "A learned potential's quench, last relaxed in r²SCAN+rVV10 by our DFT code.", "cubic_cell_side_angstrom": 10.594, "positions_angstrom": {"Ga": [[6.97, 4.69, 2.5], [8.01, 3.62, 8.27], [9.89, 1.18, 6.74], [4.37, 10.28, 1.8], [5.33, 9.62, 5.35], [4.26, 4.95, 0.32], [0.03, 7.67, 3.55], [8.51, 5.65, 10.29], [2.25, 5.57, 2.78], [8.61, 2.05, 3.86], [9.99, 10.55, 2.03], [1.11, 5.24, 0.02], [6.6, 7.17, 4.82], [7.31, 9.62, 3.34]], "O": [[2.66, 5.73, 0.96], [9.33, 7.4, 4.83], [0.88, 0.94, 2.6], [8.69, 3.75, 10.03], [5.36, 0.36, 6.59], [8.21, 5.8, 1.57], [8.74, 0.22, 3.45], [6.93, 2.11, 4.61], [4.99, 7.76, 5.53], [7.19, 9.06, 5.16], [10.29, 4.63, 4.44], [3.5, 0.24, 0.19], [10.48, 8.81, 2.15], [3.27, 6.28, 4.02], [1.66, 4.88, 8.89], [7.46, 6.89, 6.58], [2.3, 8.55, 9.67], [9.12, 1.28, 1.07], [3.48, 3.2, 0.34], [0.55, 6.24, 2.51], [0.78, 0.26, 7.02], [7.77, 7.48, 10.02], [5.1, 5.14, 6.67], [0.02, 9.79, 10.43], [8.44, 3.43, 2.68], [7.06, 5.35, 4.39], [3.63, 2.81, 7.92], [8.47, 0.02, 6.83], [2.09, 1.46, 5.12], [5.84, 1.16, 1.49], [5.42, 3.76, 2.57], [8.25, 1.1, 9.32], [5.31, 8.25, 8.25], [9.79, 2.61, 8.01], [9.98, 2.07, 5.12], [1.26, 8.61, 4.6], [7.26, 5.23, 8.89], [4.41, 5.55, 9.13], [2.84, 9.26, 2.37], [10.29, 8.49, 8.01], [1.18, 1.46, 9.66], [0.47, 3.64, 0.81], [1.82, 4.07, 6.35], [9.99, 5.65, 7.29], [10.28, 6.33, 10.17], [5.05, 8.77, 0.71], [3.42, 9.72, 5.26], [3.51, 1.2, 2.77], [7.69, 9.46, 1.38], [5.55, 10.36, 3.55], [3.14, 0.1, 8.26], [5.71, 5.79, 1.07], [6.51, 2.62, 7.72], [4.51, 2.73, 5.15], [8.05, 3.99, 6.41], [5.9, 0.05, 9.45], [2.53, 6.76, 7.01], [2.04, 3.77, 3.14], [6.71, 7.81, 3.05]], "Sn": [[10.02, 2.28, 10.18], [6.16, 3.6, 5.83], [7.28, 0.53, 0.36], [1.1, 9.99, 8.72], [5.26, 1.98, 3.37], [6.86, 0.66, 7.8], [1.11, 3.16, 4.76], [3.26, 4.83, 7.59], [2.13, 10.49, 3.85], [6.65, 7.57, 1.09], [4.22, 9.34, 9.48], [8.95, 5.58, 5.61], [6.01, 6.46, 8.01], [3.19, 1.79, 9.55], [2.98, 7.7, 5.3]], "Zn": [[3.55, 1.35, 6.46], [0.75, 6.88, 7.88], [2.17, 2.42, 1.76], [1.57, 8.9, 0.95], [0.38, 4.06, 7.65], [9.88, 4.7, 2.4], [9.56, 8.25, 9.92], [8.81, 8.65, 6.44]]}}, "density": {"method": "The volume that VASP's r²SCAN+rVV10 gave after the learned potential's quench.", "known_error": "It was 4% from the measured density (root mean square) in 45 oxide glasses and dense films.", "g_per_cm3": 5.9}, "thermal_conductivity": {"method": "Calculated by the harmonic theory of Allen and Feldman, in r²SCAN+rVV10 without spin, by our plane-wave PAW DFT code. That relaxed the cell's atoms again at its volume, to 0.003 eV/Å, and found its force constants by perturbation theory, at 500 eV and Γ. They were interpolated to 4×4×4 wavevectors, with the long-ranged forces of the Born charges. A mode's diffusivity sums its couplings to the others by the heat flux, and we gave that sum's delta function a Gaussian's standard deviation of 1.1 meV, which is four spacings of the lower half of the modes. The modes have Bose–Einstein statistics, and the structure is frozen at every temperature. Anharmonicity, the long free paths of sound waves, any electrons' heat and a film's interfaces are left out.", "known_error": "It usually reads low, and it failed its check on films. For about 55 bulk oxide glasses at room temperature, it gave a median 0.8 of the measured value, and 0.65 to 1.1 for eight in ten. About a quarter of those were measured as diffusivities, which we multiplied by our own heat capacities. For 19 oxide and nitride films the median was 0.8 too, but that range was 0.5 to 1.6, and it predicted the changes between one laboratory's films no better than assuming none. In–Zn and In–Ga–Zn oxides read 0.45 to 0.75, and no oxide of Hf or Zr could be checked. Other temperatures are nearly unchecked, and the cold values can be much lower still, as Si₃N₄'s was at 100 K.", "at_300_k_w_per_m_k": 0.796, "along_x_y_and_z_at_300_k_w_per_m_k": [0.816, 0.817, 0.753], "by_temperature_w_per_m_k": {"100 K": 0.444, "150 K": 0.586, "200 K": 0.683, "250 K": 0.749, "300 K": 0.796, "400 K": 0.853, "500 K": 0.884, "600 K": 0.903}}, "dielectric_response": {"method": "Perturbation theory in r²SCAN+rVV10 by our DFT code, on a shifted 2×2×2 mesh, with the ions' part from the harmonic modes at Γ. One soft mode can dominate that part in a cell.", "known_error": "These weren't themselves checked against measurements. In 356 oxide cells both constants were a median 2% above those of a method in VASP, whose static constant erred by about 25% against measured oxides. That one was 1.6 to 1.8 times too high for five of nine films with much La or Zr, and only 0.4 to 0.6 of the four highest measured constants, those of Nb₂O₅, SrTa₂O₆, LaLuO₃ and a bismuth borate.", "electronic_dielectric_constant": 4.0, "static_dielectric_constant": 14.1, "mean_born_charges_e": {"Ga": 3.0, "O": -2.02, "Sn": 3.96, "Zn": 2.22}}, "run_times": ["r²SCAN+rVV10 relaxation, perturbation theory with a field and Allen–Feldman sums in our DFT code (96 atoms): 595 s on 16 vCPUs (AMD EPYC)."]}